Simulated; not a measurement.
{"formula": "CaTe3O8", "space_group": "C2/c", "property": "quasiparticle band gap", "method": {"name": "G₀W₀ from r²SCAN, without phonons or spin–orbit coupling, but for the values that name the coupling", "program": "dft", "known_error": "In our tests on 25 oxides such as SnO₂, CaO and LaAlO₃, G₀W₀ from r²SCAN missed 12 measured band gaps by 0.4 eV on average, either way, and lay 0.3 above 13 edges of absorption."}, "notes": ["For the gap with spin–orbit coupling, each band edge is moved as the coupling moves it in r²SCAN.", "Excitons absorb light below this gap: by some tens of meV in a covalent semiconductor, by up to several tenths of an eV in an oxide, and by 1 to 4 eV where molecular ions or separate groups, such as NO₂⁻ or VO₄³⁻, hold them.", "The DFT code gives the quasiparticle levels, and our own scripts extrapolate them in plane waves and k-points and interpolate them onto a denser mesh of k-points.", "Coordinates of k are in the reciprocal axes of the conventional cell."], "values": {"band_gap_eV": 4.29, "gap_type": "indirect", "valence_top_at": "near k = (0.86, 0.25, −0.75)", "conduction_bottom_at": "zone-boundary point k = (1, 0, 0)", "least_direct_gap_eV": 4.37, "least_direct_gap_at": "zone-boundary point k = (1, 0, 0)", "numerical_error_eV": 0.06, "quasiparticle_weight_at_valence_top": 0.78, "quasiparticle_weight_at_conduction_bottom": 0.81, "gap_between_the_same_states_in_r²SCAN_eV": 2.93, "gap_between_the_same_states_with_bare_exchange_eV": 10.4, "band_gap_with_spin_orbit_eV": 4.25, "least_direct_gap_with_spin_orbit_eV": 4.33}, "structure": {"cell": {"a": 12.58, "b": 5.693, "c": 10.031, "beta": 115.74}, "sites": [["Ca", "4e", 0, 0.4382, 0.25], ["Te", "4a", 0, 0, 0], ["Te", "8f", 0.2161, 0.0881, 0.858], ["O", "8f", 0.0804, 0.2181, 0.6619], ["O", "8f", 0.0989, 0.2415, 0.118], ["O", "8f", 0.1047, 0.0917, 0.4078], ["O", "8f", 0.1842, 0.3954, 0.9104]], "relaxed_in": "r²SCAN", "starting_structure": "a measured one from the Crystallography Open Database"}, "ground_state": {"method": "r²SCAN", "program": "dft", "energy_above_hull_meV_per_atom": 0, "band_gap_eV": 2.92, "band_gap_with_spin_orbit_eV": 2.88, "magnetic_order": "none"}, "notes_on_the_results": {"notes": ["On 24 k-points, with the screening and the empty bands cut off at 100 eV, G₀W₀'s gap is an unconverged 4.15 eV. Extrapolating the mesh, from 12 and 24 points, changes that by −0.01 eV. Extrapolating the basis, by runs with harder PAW files and cutoffs of up to 260 eV on a coarser mesh, and by a remainder that is fitted to higher cutoffs in small cells, changes it by +0.15 eV. An edge lies between the mesh's points, where the correction is interpolated. The numerical error is about ±0.06 eV, mostly from the basis.", "The remaining notes are on the crystal's structure and ground state.", "An estimate puts this formula's other structure higher. It rests on a stored DFT result in the DFT code's r²SCAN+rVV10, shifted by a fit to the scale of the DFT code's r²SCAN. Only the shift depends on a structure that a learned potential relaxed."]}, "run_times": {"this_property": ["G₀W₀@r²SCAN quasiparticle energies with their ground state, 3 runs (24 atoms): from 21 s (12 k-points, 841 bands, 100 eV screening cutoff) to 35 s (4 k-points, 1,663 bands, 165 eV screening cutoff) on 16 vCPUs, summing to 80 s.", "G₀W₀@r²SCAN quasiparticle energies with their ground state, 2 runs (24 atoms, 4 k-points): 35 s (841 bands, 100 eV screening cutoff) and 68 s (896 bands, 105 eV screening cutoff) on 4 vCPUs.", "G₀W₀@r²SCAN quasiparticle energies with their ground state (24 atoms, 4 k-points, 3,186 bands, 260 eV screening cutoff): 61 s on 60 vCPUs (Intel Xeon).", "r²SCAN single point with band energies, 2 runs (24 atoms, 30 k-points): 10 s (bands at 2 k-points) and 40 s (bands at 8 k-points) on 4 vCPUs (AMD EPYC).", "r²SCAN+SOC single point with band energies (24 atoms, 30 k-points, with a search for the band edges over many further k-points): 36 s on 16 vCPUs (Intel Xeon 6975P-C).", "Together these used 1.7 vCPU-hours."]}}